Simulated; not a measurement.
{"formula": "LaMg4Ag2", "space_group": "P4_2/mnm", "property": "optical response and colour of a metal", "method": {"name": "r²SCAN", "program": "dft", "known_error": "In our tests on 21 metals, its reflectance near 633 nm missed the measured one by 4 percentage points in the median, but by 19 to 28 in copper, TiN and AuAl₂, and in an earlier test by 38 in VN."}, "notes": ["The spectrum is that of independent particles, without local fields or spin–orbit coupling. The free electrons' damping isn't calculated, but taken as 0.1 eV. The transitions between bands are smeared by 0.1 eV, and their lifetimes, which would smooth peaks and dips, are left out.", "A reflectance is a flat surface's at normal incidence, and the colour is that of its mirror reflection in daylight. They and ε are means over polarisations. The film is free-standing and has that mean ε, and the sunlight is AM1.5G. The sphere is far smaller than the wavelength, and a value for a range is a mean over photon energy. The dip is the lowest clear local minimum from 390 to 750 nm, and its place is only rough.", "r²SCAN puts the filled d bands of Ag too high, so any transitions from them begin too low, in a true metal by some tenths of an eV. r²SCAN misplaces the f levels of La, so the transitions from or to them are unreliable.", "The lowest plasmon is taken as the first energy at which ε₁ rises through zero with an ε₂ under 2, or under 5 if that zero is sharp. The strongest peak of energy loss can lie far higher. Over 8 eV ε₁ often grazes zero, so the plasmon can be many eV wide, and another zero could have counted. Its energy hasn't been tested against measurement."], "values": {"unscreened_plasma_energy_of_free_electrons_eV": 3.71, "least_unscreened_plasma_energy_over_polarisations_eV": 3.34, "polarisation_of_plasmon_and_onset": "along c", "lowest_plasmon_eV": 10.76, "interband_onset_eV": null, "reflectance_percent": {"450 nm": 66, "550 nm": 71, "633 nm": 71, "650 nm": 70}, "permittivity_at_633_nm": {"ε1": -16, "ε2": 21}, "dip_in_reflectance": {"wavelength_nm": 740, "reflectance_percent": 68}, "interband_ε2": {"0.5 eV": 96, "0.75 eV": 67, "1 eV": 44, "1.25 eV": 32, "1.5 eV": 28, "2 eV": 19, "3 eV": 7.6, "5 eV": 3.2}, "plasmonic_quality_−ε1/ε2_at_633_nm": 0.75, "colour_CIELAB": {"L*": 87, "a*": -1, "b*": 5, "C*": 5}, "sunlight_absorbed_by_an_opaque_piece_percent": 30, "daylight_through_a_10_nm_film_percent": 26, "width_of_hyperbolic_range_eV": 0.0, "absorption_of_a_small_sphere_in_water_um2_per_um3": {"400 to 700 nm": 19, "700 to 1350 nm": 4.1}, "mean_interband_ε2_from_800_to_2500_nm": 49}, "structure": {"cell": {"a": 8.296, "c": 4.678}, "sites": [["La", "2a", 0, 0, 0], ["Mg", "8i", 0.1594, 0.589, 0], ["Ag", "4f", 0.2783, 0.2783, 0]], "relaxed_in": "r²SCAN", "starting_structure": "a calculated one from the Alexandria database"}, "ground_state": {"method": "r²SCAN", "program": "dft", "energy_above_hull_meV_per_atom": 0, "magnetic_order": "none"}, "notes_on_the_results": {"notes": ["The free electrons' plasma energy is 3.71 eV (3.3 across c and 4.4 along c). The plasmon is given for light polarised along c, where the crystal conducts best. With the transitions between bands, the lowest plasmon lies at 10.76 eV, where that polarisation's ε₁ rises through zero and ε₂, with the free electrons' part, is 0.57.", "For light polarised along c, the ε₂ of the transitions between bands is already over 1 at 0.3 eV, the lowest energy that is looked at, so no onset is given. A clear window, in which it stays under 1 just above the plasmon, is looked for only where the plasmon lies under 5 eV.", "The absorption of a small sphere of it in water has no strong, clear peak between 0.5 and 5 eV, but rises to 160 μm² per μm³ by 5 eV. The sphere's plasmon needs ε₁ near −3.5 and a small ε₂."]}, "run_times": {"this_property": ["r²SCAN single point with independent-particle optics (14 atoms, 180 k-points, 45-point k-mesh for the optics, 205 bands, k·p interpolation between the k-points): 1.7 min on 4 vCPUs (AMD EPYC)."]}}